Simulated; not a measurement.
{"formula": "EuAlF5", "space_group": "Immm", "property": "orbital make-up of the electronic states", "method": {"name": "r²SCAN, with Löwdin's projections of the states", "program": "our DFT code", "known_error": "In our tests on 61 crystals, our DFT code and VASP agreed within 0.05 eV on a centre and 1 point on a share nine times in ten, but another choice of orbitals often changes a share by 10 to 60% of itself, and typically moves a centre by 0.1 eV, or by 0.3 for an early metal's d and 0.7 for a metal's p."}, "notes": ["Our DFT code projects the states on free atoms' orbitals, made orthogonal by Löwdin's method, and our own script averages over energy, so counts and shares are approximate.", "A shell's centre is the mean energy of the middle 80% of its filled states, over all its element's atoms, and its marks are the means around their 10% and 90% points. Its count includes its share of the bonds, so a formally empty shell has one too.", "Energies are from the valence-band top, and states are counted down to −12 eV. A shell may have gaps between its marks, so its centre is a mean and needn't be a level. Weight in a distant band can pull a mark far out, and the centre too.", "The shares of the highest filled and the lowest empty state are means over any states that are degenerate with them. Those within 0.3 eV can differ, since a flatter band nearby can outweigh that state.", "The d shell of Eu is wide enough to take in part of the neighbours' states, so its weight in the filled states can be too high.", "These states are calculated without spin–orbit coupling, which would split Eu 4f.", "The remaining notes are on the crystal's structure and ground state.", "r²SCAN can make the volume of a compound of divalent Eu 5% too small.", "Going by its formulas, the lowest mixture of competing phases holds more trivalent Eu than the crystal does. r²SCAN binds that ion too weakly, and so puts the crystal too low against that mixture, by up to about 30 meV per atom.", "r²SCAN puts europium's filled 4f states too high, so the real gap may be much wider than r²SCAN's.", "r²SCAN can choose the wrong magnetic order, or give one to a crystal that really has none."], "caution": "Some of these results are doubtful; see the notes after them.", "structure": {"cell": {"a": 3.781, "b": 6.716, "c": 8.27}, "sites": [["Eu", "2a", 0, 0, 0], ["Al", "2c", 0.5, 0.5, 0], ["F", "2d", 0.5, 0, 0.5], ["F", "4h", 0, 0.2702, 0.5], ["F", "4i", 0, 0, 0.2872]], "relaxed_in": "r²SCAN", "starting_structure": "a calculated one, made by putting other elements into a structure from the Materials Project or the Crystallography Open Database and relaxing it with the learned potential PET-OMat"}, "values": {"filled_shells": {"Eu 5d": {"electrons_per_atom": 0.6, "centre_eV": -8.65, "lower_mark_eV": -10.0, "upper_mark_eV": -7.2}, "Eu 4f": {"electrons_per_atom": 7.0, "centre_eV": -0.09, "lower_mark_eV": -0.2, "upper_mark_eV": 0.0}, "Al 3p": {"electrons_per_atom": 0.5, "centre_eV": -9.67, "lower_mark_eV": -10.8, "upper_mark_eV": -8.1}, "F 2p": {"electrons_per_atom": 5.6, "centre_eV": -8.25, "lower_mark_eV": -10.1, "upper_mark_eV": -6.9}}, "shares_within_0.3_eV_of_the_valence_band_top_percent": {"Eu 4f": 99, "F 2p": 1}, "shares_within_0.3_eV_of_the_conduction_band_bottom_percent": {"Eu 5d": 2, "F 2p": 1, "Al 3p": 1, "the rest": 96}, "shares_of_the_highest_filled_state_percent": {"Eu 4f": 98, "F 2p": 1}, "shares_of_the_lowest_empty_state_percent": {"Eu 5d": 1, "the rest": 99}, "other_spins_edge_below_the_valence_band_top_eV": 6.57, "other_spins_edge_above_the_conduction_band_bottom_eV": 0.31, "top_and_bottom_have_opposite_spins": false}, "ground_state": {"method": "r²SCAN", "program": "our DFT code", "energy_above_hull_meV_per_atom": 57, "magnetic_order": "ferromagnetic", "kind_of_order_is_decided_in_this_method": false}, "notes_on_the_results": {"notes": ["What a shell has below the lowest energy that is counted, as in the 2s bands of N, O and F, is left out, so its count can be short. That limit may run through a band here, so the marks and centres of Al 3p and F 2p may depend on it.", "The rest of the states lies in shells that aren't named, such as most elements' outer s, or in no orbital, as between the atoms. At the conduction-band bottom it is so large that the named shells are a poor description. Most metals' empty p shells aren't projected on, so their neighbours' counts and shares take in part of that weight.", "The remaining notes are on the crystal's structure and ground state.", "The crystal lies 57 meV per atom above another structure of this formula, one built by analogy with a form of BaAlF₅, in space group P2_12_12_1.", "The magnetic order is undecided, since the lowest states are too close to rank with confidence.", "The gap depends on the order: in r²SCAN and on the same k-points, another state, with opposed spins and no net moment, has a gap that is 0.14 eV wider."]}, "run_times": {"this_property": ["Our DFT code, r²SCAN single point with density of states (7 atoms, 9×9×9 k-mesh, 17×17×17 k-mesh for the density of states, spin-polarised): 40 s on 16 vCPUs (Intel Xeon)."]}}